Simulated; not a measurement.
{"material": "amorphous SiO₂/largely crystalline HfO₂ with an oxide layer of 75% Al and 25% La", "family": "dipole layers between amorphous silica and largely crystalline hafnia", "design": {"dopant": "Al", "codopant": "La", "share": 25}, "added_cations_1e14_per_cm2": {"Al": 5.44, "La": 1.81}, "method": "Learned potentials made this structure. NEP89 quenched the two films, and PET-MAD relaxed them, and then, with every mass set to 25 u, melted the middle of the stack at 5000 K, held it at 3200 K for 4.5 ps, cooled it to 1400 K in 9 ps and then to 100 K, and relaxed it. r²SCAN at 500 eV (PAW, Γ point, dipole correction) then relaxed it for up to 12 steps, towards 0.12 eV/Å. Atoms tagged 0 stayed where the potentials put them, and those tagged 2 moved as one body. The undoped stacks' and crystalline oxides' values were calculated beforehand in the DFT code, with the same PAW files. A threshold shift is the vacuum step of a blank, which is the same stack with a layer of HfO₂, less this stack's.", "check_against_measurements": "This method missed its check: for six elements, differences between mean shifts were 0.32 V off, where 0.25 was allowed and predicting no change gives 0.44. That supports a large change's direction, and not its size. The other quantities are unchecked. Measured with Al alone, in other stacks: +40 mV for each 10¹⁴/cm² (Suarez-Segovia et al., IEEE Electron Device Letters), and +0.12 V for 0.56 nm of its oxide (Zheng et al., IEEE Transactions on Electron Devices, 2022).", "limits": "There is no silicon channel, gate metal or fixed charge, and the layer was put at the interface by hand. The potentials have no explicit long-range electrostatics. PET-MAD's energies favour large dipoles more than r²SCAN's do, so it probably exaggerates differences between layers. The slab's free faces can set its gap. The melt's height is fixed by an assumed volume for each oxide, which the added thickness mostly repeats.", "note": "This is one small glass. Its step scatters from glass to glass by 0.6 to 1.2 V, depending on the layer, so only the mean of many is a prediction. A state's shares are as the DFT code divides it among the atoms, and another division would give other shares.", "zero_of_the_shifts": "The blank only adds HfO₂ to HfO₂, which should shift nothing, yet its vacuum step lies 0.26 ± 0.05 V from that of the stack with no layer, for an unknown cause. So the zero of these shifts is unsure by about that much, and those from the blank were mostly more negative than the measured ones. This layer's mean shift is negative from the blank and positive from the stack with no layer, so the calculation doesn't show which way it moves a threshold.", "threshold_shift_of_all_cells_V": {"mean": -0.22, "standard_error": 0.081, "cells": 126, "mean_from_the_stack_with_no_layer": 0.052}, "r2SCAN": {"vacuum_step_hafnia_less_silica_eV": -1.133, "slab_gap_eV": 4.036, "highest_filled_state_shares": {"Si": 0.01, "O": 0.95, "Hf": 0.02, "Al": 0.01, "La": 0.0}, "lowest_empty_state_shares": {"Si": 0.0, "O": 0.4, "Hf": 0.59, "Al": 0.0, "La": 0.01}, "threshold_shift_V": -0.7, "largest_force_left_eV_per_angstrom": 0.119, "dopants": {"Al": {"effective_coordination_number": 3.95, "oxygen_bond_angstrom": 1.771, "share_of_its_oxygens_on_Si": 0.71, "share_of_its_oxygens_on_Hf": 0.33}, "La": {"effective_coordination_number": 2.38, "oxygen_bond_angstrom": 2.219, "share_of_its_oxygens_on_Si": 0.6, "share_of_its_oxygens_on_Hf": 0.6}}, "Si_O_Si_bridges": 36, "oxygens_on_one_Si": 24, "O_O_bonds": 0}, "structure_from_the_learned_potentials": {"cell_angstrom": [10.5, 10.5, 29.0], "elements": "Si O O O O Si O Si O O O O O O O O Si O O O O Si Si O Si Si Si Si O O O O O O O O O Si O O O Si Si O O O Si O Si Si Si Si O O Si O O O O O O O Si Si O O Si Si O Si O O Hf O O O Hf O O Hf O Hf Hf Hf O O O Hf Hf Hf O O O O O O O O O O O Hf O Hf Hf O O O Hf Hf O Hf O Hf O O O O O Hf Hf O O O O O Hf O O O O Hf Hf O Hf O O O O O O O Hf Hf Al Al Al O O O La O O La Al O Al Al O O O O O O", "tags": "11111001100110100000000001110111011111111100100110011011011010110000000121211111112121121212121212212222112111111121222221222111221221112222122211111111111111111111", "positions_angstrom": [[3.13, 5.996, 15.255], [2.774, 3.506, 11.685], [4.076, 6.782, 14.178], [2.445, 6.178, 12.088], [4.092, 5.244, 10.198], [8.188, 0.898, 6.894], [1.486, 5.811, 5.245], [2.887, 10.199, 11.025], [6.155, 8.059, 18.325], [5.612, 6.841, 7.242], [10.018, 4.666, 8.504], [7.652, 1.268, 10.781], [6.54, 5.74, 9.481], [2.063, 1.444, 7.865], [9.715, 0.535, 12.182], [3.98, 1.221, 5.916], [5.26, 0.381, 6.487], [0.76, 6.857, 7.56], [5.217, 0.581, 8.088], [10.128, 4.132, 5.998], [8.543, 2.496, 7.221], [6.962, 6.324, 8.04], [1.515, 7.2, 6.154], [6.756, 0.891, 6.082], [4.861, 9.972, 9.196], [2.693, 5.051, 10.999], [9.078, 0.609, 10.66], [9.217, 6.259, 14.158], [9.312, 0.175, 5.92], [2.629, 0.774, 12.207], [7.825, 5.679, 13.586], [4.983, 2.023, 12.414], [3.102, 7.544, 6.368], [1.953, 6.723, 16.095], [4.157, 0.332, 10.309], [7.056, 6.553, 16.384], [6.247, 9.36, 9.811], [2.345, 2.821, 18.888], [1.631, 10.269, 10.006], [10.172, 1.284, 9.6], [5.979, 3.317, 10.168], [3.4, 2.244, 12.534], [1.259, 4.335, 5.958], [4.125, 8.691, 8.503], [1.545, 5.383, 9.873], [7.865, 5.227, 7.175], [2.407, 1.551, 6.235], [5.87, 5.08, 12.096], [6.766, 4.499, 13.347], [0.943, 5.465, 8.382], [9.067, 4.085, 7.253], [7.729, 9.158, 9.196], [6.053, 4.193, 14.81], [0.387, 9.993, 7.784], [10.19, 1.25, 13.61], [2.669, 10.118, 16.391], [1.448, 0.438, 5.539], [8.886, 9.458, 10.358], [8.637, 7.922, 17.814], [7.754, 7.709, 8.473], [8.922, 7.695, 14.982], [8.077, 10.421, 8.239], [5.632, 4.835, 10.479], [7.967, 7.952, 16.25], [0.643, 8.482, 5.602], [5.111, 9.277, 6.163], [0.287, 9.986, 6.161], [4.492, 8.036, 7.046], [2.027, 2.975, 5.501], [0.948, 0.635, 8.785], [1.867, 4.512, 7.462], [0.42, 4.99, 17.758], [8.405, 9.809, 22.216], [0.757, 0.14, 14.128], [4.524, 9.802, 23.703], [3.384, 2.834, 20.192], [9.978, 0.934, 19.54], [6.07, 4.532, 17.829], [9.848, 5.183, 15.133], [2.038, 6.41, 18.046], [5.867, 2.838, 19.766], [4.651, 8.07, 19.641], [0.57, 1.048, 23.313], [2.05, 9.783, 18.215], [7.29, 1.06, 21.933], [8.47, 4.665, 18.405], [5.859, 9.97, 19.85], [5.821, 1.055, 23.327], [7.283, 6.32, 18.564], [3.162, 6.293, 22.222], [3.389, 9.874, 19.985], [1.715, 9.795, 23.741], [0.32, 2.695, 13.373], [4.524, 6.297, 23.704], [0.677, 9.851, 19.897], [1.716, 6.293, 23.741], [8.618, 9.704, 19.955], [6.969, 6.309, 23.755], [1.719, 2.794, 23.74], [0.305, 0.576, 17.64], [4.574, 4.553, 21.739], [0.572, 8.046, 23.318], [4.57, 1.05, 21.741], [0.571, 4.546, 23.317], [2.822, 10.401, 14.541], [2.918, 4.236, 18.312], [4.527, 2.805, 23.696], [4.83, 0.016, 14.423], [7.462, 2.834, 18.419], [10.072, 8.084, 19.581], [8.442, 1.0, 18.193], [4.709, 1.09, 19.554], [0.789, 2.794, 19.387], [10.08, 4.686, 19.606], [9.817, 1.06, 21.73], [2.939, 1.409, 18.33], [9.821, 8.054, 21.734], [4.574, 8.045, 21.744], [9.774, 9.809, 23.688], [5.821, 4.555, 23.329], [8.407, 6.309, 22.222], [2.456, 4.693, 14.603], [7.292, 8.057, 21.936], [6.97, 2.806, 23.749], [6.967, 9.807, 23.746], [8.682, 6.46, 20.083], [4.662, 4.585, 19.586], [3.319, 8.088, 18.182], [2.043, 1.045, 21.925], [9.776, 6.304, 23.695], [0.83, 8.128, 18.026], [8.405, 2.81, 22.218], [3.16, 9.796, 22.224], [0.718, 6.345, 19.829], [7.178, 9.876, 18.337], [2.247, 8.626, 13.774], [9.819, 4.557, 21.733], [2.048, 8.044, 21.932], [7.292, 4.562, 21.938], [2.044, 4.545, 21.927], [0.697, 2.8, 16.011], [9.778, 2.805, 23.69], [5.823, 8.053, 23.331], [3.16, 2.797, 22.219], [10.082, 4.166, 16.463], [9.93, 1.525, 16.394], [1.56, 3.253, 14.517], [3.417, 6.26, 19.985], [3.131, 8.693, 11.466], [9.064, 1.122, 14.817], [6.406, 1.267, 14.937], [5.989, 1.117, 17.789], [10.108, 6.764, 12.934], [0.35, 8.708, 12.52], [6.475, 2.329, 11.478], [2.945, 2.157, 14.126], [5.801, 5.26, 16.175], [3.248, 7.501, 12.842], [7.309, 3.021, 12.911], [5.889, 6.164, 19.945], [7.305, 9.434, 16.247], [8.748, 2.759, 20.043], [4.18, 5.704, 16.486], [8.789, 2.922, 16.725]]}, "structure_after_r2SCAN": {"cell_angstrom": [10.5, 10.5, 29.0], "elements": "Si O O O O Si O Si O O O O O O O O Si O O O O Si Si O Si Si Si Si O O O O O O O O O Si O O O Si Si O O O Si O Si Si Si Si O O Si O O O O O O O Si Si O O Si Si O Si O O Hf O O O Hf O O Hf O Hf Hf Hf O O O Hf Hf Hf O O O O O O O O O O O Hf O Hf Hf O O O Hf Hf O Hf O Hf O O O O O Hf Hf O O O O O Hf O O O O Hf Hf O Hf O O O O O O O Hf Hf Al Al Al O O O La O O La Al O Al Al O O O O O O", "tags": "11111001100110100000000001110111011111111100100110011011011010110000000121211111112121121212121212212222112111111121222221222111221221112222122211111111111111111111", "positions_angstrom": [[2.874, 6.306, 15.279], [2.758, 3.712, 11.684], [3.902, 7.032, 14.224], [2.378, 6.387, 12.045], [3.981, 5.45, 10.093], [8.188, 0.898, 6.894], [1.486, 5.811, 5.245], [2.929, 10.349, 11.039], [5.832, 8.556, 18.241], [5.612, 6.841, 7.242], [10.018, 4.666, 8.504], [7.553, 1.472, 10.687], [6.521, 5.768, 9.477], [2.063, 1.444, 7.865], [9.548, 0.807, 12.137], [3.98, 1.221, 5.916], [5.26, 0.381, 6.487], [0.76, 6.857, 7.56], [5.217, 0.581, 8.088], [10.128, 4.132, 5.998], [8.543, 2.496, 7.221], [6.962, 6.324, 8.04], [1.515, 7.2, 6.154], [6.756, 0.891, 6.082], [4.861, 9.972, 9.196], [2.638, 5.237, 10.987], [8.969, 0.773, 10.597], [8.916, 6.668, 14.06], [9.312, 0.175, 5.92], [2.602, 0.977, 12.158], [7.532, 6.047, 13.516], [4.922, 2.197, 12.485], [3.102, 7.544, 6.368], [1.684, 7.088, 16.04], [4.178, 0.436, 10.257], [6.722, 7.02, 16.276], [6.238, 9.357, 9.82], [1.98, 3.3, 18.805], [1.637, 10.323, 10.04], [10.148, 1.318, 9.55], [5.748, 3.431, 10.173], [3.329, 2.449, 12.542], [1.259, 4.335, 5.958], [4.125, 8.691, 8.503], [1.457, 5.453, 9.89], [7.865, 5.227, 7.175], [2.407, 1.551, 6.235], [5.64, 5.288, 12.04], [6.562, 4.785, 13.3], [0.943, 5.465, 8.382], [9.067, 4.085, 7.253], [7.718, 9.165, 9.202], [5.822, 4.532, 14.754], [0.387, 9.993, 7.784], [10.024, 1.537, 13.559], [2.363, 10.554, 16.348], [1.448, 0.438, 5.539], [8.818, 9.587, 10.396], [8.317, 8.366, 17.697], [7.754, 7.709, 8.473], [8.598, 8.118, 14.852], [8.077, 10.421, 8.239], [5.484, 4.974, 10.433], [7.663, 8.397, 16.138], [0.643, 8.482, 5.602], [5.111, 9.277, 6.163], [0.287, 9.986, 6.161], [4.492, 8.036, 7.046], [2.027, 2.975, 5.501], [0.948, 0.635, 8.785], [1.867, 4.512, 7.462], [0.082, 5.458, 17.695], [8.03, 10.316, 22.121], [0.586, 0.406, 14.023], [4.149, 10.309, 23.607], [3.024, 3.326, 20.101], [9.619, 1.411, 19.454], [5.788, 4.989, 17.733], [9.59, 5.644, 15.05], [1.69, 6.901, 18.013], [5.51, 3.324, 19.654], [4.315, 8.561, 19.547], [0.195, 1.555, 23.218], [1.701, 10.264, 18.164], [6.915, 1.567, 21.838], [8.129, 5.142, 18.364], [5.501, 10.466, 19.756], [5.447, 1.562, 23.232], [6.933, 6.792, 18.46], [2.787, 6.8, 22.127], [3.031, 10.369, 19.901], [1.34, 10.302, 23.645], [0.204, 2.956, 13.307], [4.149, 6.804, 23.609], [0.305, 10.329, 19.844], [1.342, 6.8, 23.646], [8.245, 10.212, 19.843], [6.595, 6.816, 23.659], [1.344, 3.301, 23.645], [0.001, 1.051, 17.598], [4.199, 5.06, 21.644], [0.198, 8.553, 23.222], [4.196, 1.557, 21.646], [0.196, 5.052, 23.221], [2.606, 10.636, 14.497], [2.542, 4.715, 18.238], [4.152, 3.312, 23.6], [4.603, 0.21, 14.418], [7.132, 3.326, 18.308], [9.709, 8.569, 19.49], [8.127, 1.477, 18.019], [4.359, 1.586, 19.462], [0.434, 3.27, 19.33], [9.736, 5.168, 19.525], [9.442, 1.567, 21.634], [2.589, 1.896, 18.25], [9.447, 8.561, 21.638], [4.2, 8.552, 21.649], [9.4, 10.316, 23.592], [5.446, 5.062, 23.234], [8.033, 6.816, 22.127], [2.239, 4.985, 14.626], [6.918, 8.564, 21.841], [6.595, 3.313, 23.654], [6.592, 10.314, 23.651], [8.301, 6.976, 19.992], [4.307, 5.068, 19.469], [2.983, 8.57, 18.105], [1.669, 1.552, 21.83], [9.401, 6.81, 23.6], [0.486, 8.61, 17.945], [8.031, 3.317, 22.123], [2.785, 10.303, 22.128], [0.345, 6.841, 19.766], [6.827, 10.364, 18.244], [2.07, 8.857, 13.697], [9.444, 5.064, 21.638], [1.673, 8.551, 21.837], [6.917, 5.069, 21.843], [1.669, 5.052, 21.832], [0.432, 3.21, 15.956], [9.403, 3.312, 23.594], [5.448, 8.56, 23.236], [2.785, 3.304, 22.123], [9.854, 4.614, 16.351], [9.603, 1.986, 16.365], [1.397, 3.521, 14.486], [3.043, 6.744, 19.884], [3.3, 8.887, 11.517], [8.899, 1.474, 14.767], [6.128, 1.53, 14.904], [5.65, 1.578, 17.693], [9.798, 7.111, 12.805], [0.167, 9.002, 12.449], [6.386, 2.518, 11.468], [2.79, 2.406, 14.107], [5.52, 5.682, 16.054], [3.13, 7.715, 12.842], [7.183, 3.337, 12.859], [5.51, 6.651, 19.822], [7.01, 9.886, 16.139], [8.375, 3.211, 19.945], [3.91, 6.059, 16.518], [8.523, 3.428, 16.64]]}, "run_times": ["melt and quench of 2 cells with the learned potential PET-MAD, 64 runs (164 atoms): 3,128 to 5,920 s each on 4 vCPUs (AMD EPYC).", "r²SCAN relaxation, 128 runs (164 atoms): 128 to 1,549 s each on 16 vCPUs (AMD EPYC, Intel Xeon).", "HSE06 single point, 4 runs (164 atoms): 584 to 747 s each on 16 vCPUs (Intel Xeon)."]}